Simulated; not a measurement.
{"step": "Ge• + H₂O → Ge–OH + H", "site": "a dangling bond on Ge, backed by three Ge", "place": "0.6 Å into the Ge from interface 2, the lower (001) face of Ge under Al₂O₃", "stack": "Al₂O₃ on Ge(001)", "series": ["a molecule that passivates one dangling bond and frees an H atom (at H116, a dangling bond on Ge, backed by three Ge) in a stack of Al₂O₃ on Ge(001), by the molecule", "the step X• + H₂O → X–OH + H (X is the site's own atom), at the dangling bonds in a stack of Al₂O₃ on Ge(001)"], "model": "The clean cell has 242 atoms and is 11.4 × 11.4 Å in the plane. It repeats 17 Å of Ge and 13 Å of amorphous Al₂O₃, with no vacuum. The cell is a periodic stack of 17 Å of Ge(001), at its own r²SCAN lattice in the plane, and 13 Å of amorphous Al₂O₃, of about 3.1 g/cm³. The channel's two faces have 25 Ge–O and 4 Ge–H bonds, and 2 Ge–Ge between their own atoms. The film has just enough oxygen to close every shell. The learned potentials NEP89 and PET-MAD melted the film and cooled it over about 140 ps, with restraints that kept the faces' chosen bonds, the layers and a small dipole, and kept it from crystallising. It was chosen from several such quenches for a clean gap and a weak field in the channel, in r²SCAN. r²SCAN made and undid 12 defects in it, to let it settle, and relaxed its atoms and its period. A real interface has many local structures, and this is only one model. ", "method": "Plane-wave PAW DFT in our DFT code, with waves that fade out about a cutoff of 510 eV and end at 561, the one k-point (¼, ¼, ¼) and 0.01 eV of Gaussian smearing. A model of springs sketched routes for this step, with its possible partners and the sides from which they meet. PET-MAD and another learned potential followed those, and proposed 7 routes. The meta-GGA r²SCAN took a single point at each one's top, and relaxed the ends of each, with all atoms free in a fixed lattice. It ran a climbing-image nudged elastic band of five inner images on 1 of them. The screened hybrid HSE06 then relaxed that route's ends and band again. The values in the double range-separated hybrid HISS and the long-range corrected hybrid LC-ωPBE are single points on HSE06's structures. The values in r²SCAN+rVV10 and the GGA RPBE are single points on r²SCAN's structures. The periodic images of each stage's fitted dipole are removed by this study's own model of layered dielectrics. Every functional's start, top and end were solved with a search for lower electronic states. This is one step at one site of one model, and another mechanism can be lower. The energies have no vibrations, tunnelling or temperature.", "known_errors": "Against 10 measured activation energies of H₂'s reaction with dangling bonds and of the H's loss, with zero-point terms, HSE06 was 0.35 eV off on average (16% of their size). That missed our marks, but beat predicting no change between like cases. The others' mean misses were: HISS 0.36 eV (17%), r²SCAN 0.39 eV (18%). At the Si and Ge of a channel, its barriers counted from H₂ in the gas were on average 0.33 eV too low (21%), and its energies to free an H atom 0.48 eV too high (18%). Some of the measured barriers count from H₂ dissolved in the oxide, which could move that first error by 0.1 eV (6%) either way. Those are all in Si, SiGe, SiC or SiO₂, and no other material's, passivant's or step's energy was checked. In 162 cases drawn at random, a wider search from another seed found a top over 0.1 eV lower in r²SCAN for 11, by up to 1.05 eV (65% of its barrier). In 124 cases, VASP's r²SCAN barrier on the same structures differed by 0.01 eV on average (0.9%). A site alone was relaxed once from the clean stack's structure, with no search for lower forms. ", "notes": ["In HSE06 and r²SCAN the step between the relaxed ends differs from its name, as Ge6–O243 is bonded at both ends.", "In HSE06 and r²SCAN the H that is given off ends bonded to O219, and not as a free atom.", "In r²SCAN the start lies under 0.03 eV below the top, and so is hardly a minimum.", "In HSE06, HISS, r²SCAN, r²SCAN+rVV10 and RPBE the end has an electron in the stack's own bands, or on atoms further from the site. Its energy then may depend on this thin cell, so no barrier or reaction energy uses it.", "In LC-ωPBE the end has spin or a change of bonds elsewhere in the stack. Its energy then depends on this thin cell, so no barrier or reaction energy uses it.", "In RPBE the top has an electron in the stack's own bands, or on atoms further from the site. Its energy then may depend on this thin cell, so no barrier or reaction energy uses it."], "conventions": "The reaction energy is the end's less the start's. Each is this route's own local minimum, with the reactants or the products side by side, and their lowest form can lie well under it. Atoms keep their numbers in the clean stack, but for added ones and the site's own H, which follow those, and z runs across the layers. Each near atom is given in one periodic image, so a bond may cross the cell's edge. An IAO charge is an atom's charge in our DFT code's intrinsic atomic orbitals.", "bonds_in_HSE06": {"broken": ["Al176–O219", "O243–H245"], "formed": ["O219–H245"]}, "barrier_eV": {"HSE06": 0.03, "HISS": 0.09, "LC-ωPBE": 0.2, "r²SCAN": 0.0, "r²SCAN+rVV10": 0.0}, "eV over the neutral dangling bond alone and H₂O in the gas": {"start": {"HSE06": -0.25, "HISS": -0.27, "LC-ωPBE": -0.2, "r²SCAN": -0.48, "r²SCAN+rVV10": -0.71, "RPBE": 0.2}, "top": {"HSE06": -0.22, "HISS": -0.18, "LC-ωPBE": 0.01, "r²SCAN": -0.48, "r²SCAN+rVV10": -0.71}}, "agreement_of_the_functionals": {"spread_of_the_barrier": "0.20 eV, where HSE06's barrier is 0.03 eV"}, "paths": {"HSE06": {"distance_along_it_angstrom": [0.0, 0.44, 0.89, 1.34, 1.79, 2.17, 2.67], "uncorrected_energy_eV": [0.0, 0.05, -0.21, -0.34, -0.36, -0.39, -0.43], "lengths_angstrom": {"Ge6–O243": [2.25, 2.03, 1.86, 1.84, 1.83, 1.82, 1.79], "Al176–O219": [2.05, 2.21, 2.35, 2.47, 2.53, 2.53, 2.61], "O219–H245": [1.57, 1.27, 1.01, 0.99, 0.98, 0.98, 0.98], "O243–H245": [1.01, 1.14, 1.5, 1.61, 1.68, 1.71, 1.75]}}, "r²SCAN": {"distance_along_it_angstrom": [0.0, 0.38, 0.82, 1.26, 1.62, 2.07, 2.52], "uncorrected_energy_eV": [0.0, 0.01, -0.22, -0.35, -0.36, -0.38, -0.4], "lengths_angstrom": {"Ge6–O243": [2.24, 2.07, 1.88, 1.85, 1.84, 1.83, 1.81], "Al176–O219": [2.06, 2.13, 2.31, 2.44, 2.5, 2.52, 2.56], "O219–H245": [1.55, 1.34, 1.02, 1.0, 0.99, 0.98, 0.98], "O243–H245": [1.02, 1.1, 1.49, 1.61, 1.66, 1.73, 1.75]}}}, "hydrogen's_vibrations_in_r²SCAN": {"moving_atoms_with_all_others_held": ["H245"], "harmonic_modes_per_cm": {"start": [1022, 1357, 2563], "top": [1202, 1371, 1474], "end": [792, 930, 3310]}, "note": "The top's unstable mode needs atoms that are held here, so it isn't among these, and the top's zero-point term keeps a mode too many.", "zero_point_energy_to_add_eV": {"barrier": {"H": -0.055, "D": -0.039}, "reverse_barrier": {"H": -0.061, "D": -0.043}, "reaction_energy": {"H": 0.006, "D": 0.004}}}, "electrons_in_HSE06": {"gap of Ge, eV": 0.67, "start": {"iao_charges": {"O243": -0.66, "H244": 0.38, "H245": 0.39, "Ge6": 0.23}, "hirshfeld_spins": {"Ge6": 0.34, "Ge9": 0.12, "O243": 0.09}, "localised orbitals over the valence edge of Ge": [{"eV": 0.1, "spin": "up", "filling": 1.0, "largest_shares": {"Ge6": 0.27, "Ge9": 0.12, "O243": 0.07, "Ge17": 0.05}}]}, "top": {"iao_charges": {"O243": -0.67, "H244": 0.38, "H245": 0.38, "Ge6": 0.31}, "hirshfeld_spins": {"Ge6": 0.22, "Ge9": 0.11, "O243": 0.08, "Ge17": 0.05}, "localised orbitals over the valence edge of Ge": [{"eV": 0.51, "spin": "up", "filling": 1.0, "largest_shares": {"Ge6": 0.19, "Ge9": 0.11, "O243": 0.06, "Ge17": 0.05}}]}, "end": {"iao_charges": {"O243": -0.77, "H244": 0.36, "H245": 0.41, "Ge6": 0.47}, "hirshfeld_spins": {"Ge1": 0.1, "Ge10": 0.07, "Ge19": 0.05, "Ge9": 0.04}}}, "ends_in_HSE06": {"start": [{"atom": "O243", "bonds_angstrom": {"H244": 0.965, "H245": 1.011, "Ge6": 2.25}, "bond_angles_degrees": [104.9, 105.2, 110.6]}, {"atom": "H244", "bonds_angstrom": {"O243": 0.965}}, {"atom": "H245", "bonds_angstrom": {"O243": 1.011}}, {"atom": "Ge6", "bonds_angstrom": {"O243": 2.25, "Ge16": 2.451, "Ge3": 2.492, "Ge9": 2.498}, "bond_angles_degrees": [86.9, 97.5, 101.5, 101.6, 105.8, 154.4]}], "end": [{"atom": "O243", "bonds_angstrom": {"H244": 0.979, "Ge6": 1.795}, "bond_angles_degrees": [101.2]}, {"atom": "H244", "bonds_angstrom": {"O243": 0.979}}, {"atom": "H245", "bonds_angstrom": {"O219": 0.976}}, {"atom": "Ge6", "bonds_angstrom": {"O243": 1.795, "Ge16": 2.394, "Ge9": 2.451, "Ge3": 2.487}, "bond_angles_degrees": [98.5, 101.0, 102.8, 110.7, 115.8, 126.9]}]}, "near_atoms_in_HSE06_angstrom": {"start": {"H245": [-0.07, 0.21, 0.11], "O243": [0.03, 0.99, 0.75], "O219": [0.08, -1.0, -0.88], "H244": [0.55, 1.64, 0.27], "Al197": [1.91, -1.28, -0.99], "Ge6": [1.2, 0.17, 2.49], "Al143": [-0.43, -0.72, -2.57], "O137": [2.73, -0.02, -0.05], "Al176": [-0.24, -2.89, -0.16], "O115": [-0.79, -2.51, 1.47], "O230": [1.64, 1.86, -1.78], "O124": [-2.2, -0.42, -2.27], "O138": [-1.33, 2.52, -1.54], "O224": [1.53, -2.94, -0.49], "O157": [1.85, -0.88, -2.76], "O117": [-2.45, 2.41, 0.98], "O135": [-1.82, -2.98, -1.07], "Al158": [3.15, 1.72, -0.67], "Al141": [0.33, 3.15, -2.02], "O139": [0.33, 3.76, -0.29], "Al148": [-1.41, 3.54, 0.01], "Ge16": [-0.53, 1.14, 3.94], "O113": [3.46, 2.25, 1.04], "Ge3": [3.02, 1.86, 2.7], "Al183": [4.42, -0.76, -0.27], "O109": [-0.85, 4.05, 1.95], "Ge9": [2.28, -1.64, 3.83]}, "top, those over 0.1 Å from the start": {"H245": [0.0, 0.0, 0.0], "O243": [0.07, 0.82, 0.79], "H244": [0.51, 1.56, 0.35], "Ge6": [1.14, 0.25, 2.42]}, "end, those over 0.1 Å from the start": {"H245": [-0.17, -0.2, -0.23], "O243": [0.51, 0.54, 1.2], "O219": [0.13, -0.73, -0.99], "H244": [1.32, 0.5, 0.64], "Ge6": [1.21, 0.34, 2.84], "Al143": [-0.43, -0.67, -2.7], "Al176": [-0.23, -3.13, -0.04], "O224": [1.45, -2.87, -0.52], "O117": [-2.36, 2.36, 0.98], "Ge16": [-0.61, 1.24, 4.11], "Ge3": [3.1, 1.95, 2.75]}}, "run_times": ["r²SCAN relaxation in our DFT code (242 atoms): 102 s on 16 vCPUs (AMD EPYC).", "r²SCAN single point with a search for lower states in our DFT code, 2 runs (241 to 242 atoms): 150 to 424 s each on 16 vCPUs (AMD EPYC, Intel Xeon 6975P-C).", "sketches of the reaction's routes from a model of springs: 3 s on 2 vCPUs (AMD EPYC).", "searches for saddles and their ends with a learned potential, and not DFT (244 atoms): 119 s on one shared H100.", "r²SCAN single point in our DFT code, 7 runs (244 atoms): 108 to 363 s each on 16 vCPUs (AMD EPYC, Intel Xeon).", "r²SCAN relaxation of a reaction's end in our DFT code, 8 runs (241 to 244 atoms): 249 to 1,114 s each on 16 vCPUs (AMD EPYC, Intel Xeon).", "r²SCAN relaxation of a reaction's end in our DFT code, 7 runs (244 atoms): 16 to 28 s each on one H100.", "search of the reaction's routes with the learned potential PET-MAD (244 atoms): 1,015 s on 16 vCPUs (Intel Xeon).", "r²SCAN elastic band in our DFT code (244 atoms): 115 s on one H100.", "r²SCAN single point with a search for lower states in our DFT code, 3 runs (244 atoms): 17 to 20 s each on one H100.", "HSE06 relaxation in our DFT code (242 atoms): 231 s on 32 vCPUs (AMD EPYC).", "HSE06 single point with a search for lower states in our DFT code, 5 runs (241 to 244 atoms): 51 to 56 s each on one H100.", "HSE06 relaxation of a reaction's end in our DFT code, 3 runs (241 to 244 atoms): 31 to 37 s each on one H100.", "HSE06 elastic band in our DFT code (244 atoms): 294 s on one H100.", "HISS single point with a search for lower states in our DFT code, 4 runs (241 to 244 atoms): 65 to 81 s each on one H100.", "HISS single point with a search for lower states in our DFT code (242 atoms): 83 s on one H200.", "RPBE single point with a search for lower states in our DFT code, 3 runs (244 atoms): 14 to 22 s each on one H100.", "RPBE single point with a search for lower states in our DFT code, 2 runs (241 to 242 atoms): 232 to 305 s each on 16 vCPUs (Intel Xeon, Intel Xeon 6975P-C).", "r²SCAN+rVV10 single point with a search for lower states in our DFT code, 4 runs (241 to 244 atoms): 16 to 19 s each on one H100.", "r²SCAN+rVV10 single point with a search for lower states in our DFT code (242 atoms): 265 s on 16 vCPUs (Intel Xeon).", "LC-ωPBE single point with a search for lower states in our DFT code, 4 runs (241 to 244 atoms): 109 to 179 s each on one H100.", "LC-ωPBE single point with a search for lower states in our DFT code (242 atoms): 7,113 s on 32 vCPUs (Intel Xeon).", "r²SCAN displacements of hydrogen in our DFT code, 3 runs (244 atoms): 618 to 1,444 s each on 16 vCPUs (AMD EPYC, Intel Xeon)."]}